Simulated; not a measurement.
{"formula": "La2Rh3AgGe4", "space_group": "P-4m2", "property": "band gap", "method": {"name": "HSE06, without phonons or spin–orbit coupling", "program": "dft", "known_error": "In our tests HSE06 closed several narrow gaps, of up to 0.3 eV, and an optical one of 0.75 eV. A zero can also be false where the real crystal has a lower symmetry."}, "values": {"band_gap_eV": 0.0}, "structure": {"cell": {"a": 4.362, "c": 10.1}, "sites": [["La", "2g", 0, 0.5, 0.2593], ["Rh", "1a", 0, 0, 0], ["Rh", "2g", 0, 0.5, 0.6201], ["Ag", "1b", 0.5, 0.5, 0], ["Ge", "1c", 0.5, 0.5, 0.5], ["Ge", "1d", 0, 0, 0.5], ["Ge", "2g", 0, 0.5, 0.8623]], "relaxed_in": "r²SCAN", "starting_structure": "a calculated one from the Alexandria database"}, "ground_state": {"method": "r²SCAN", "program": "dft", "energy_above_hull_meV_per_atom": 70, "band_gap_eV": 0.0, "magnetic_order": "none"}, "run_times": {"this_property": ["HSE06 single point with band energies (10 atoms, 72 k-points, bands at 6 k-points): 85 s on 16 vCPUs (Intel Xeon)."]}}